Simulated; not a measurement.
{"formula": "Ti6MoSb2", "space_group": "P-62m", "property": "relaxed structure and formation energy", "method": {"name": "r²SCAN", "program": "dft", "known_error": "On compounds other than oxides and halides in our tests, it missed measured formation enthalpies by 0.06 eV per atom and volumes by 1.6% on average. Its competing phases and elements may have used any of our builds. Put on one zero, their energies agreed within 0.13 meV per atom in nine of ten, but about one magnetic run in fifty ended in another state."}, "notes": ["A learned potential took the relaxation's first steps, and DFT finished it. No distortion of lower symmetry was looked for, except any that an order of spins or orbitals brings, so the crystal may be unstable against one.", "The values with spin–orbit coupling rest on a further run, with no atom moved. All the others leave it out.", "The hull is built from a list of measured and predicted phases of these elements, in the same method. Most of those were relaxed by a learned potential and then loosely by DFT, which in a few left the potential's cell as it was.", "In our tests the cohesive energies of 22 transition metals missed by 0.4 eV per atom on average, and a compound carries its elements' errors in proportion.", "The states at the Fermi level are averaged over about 0.1 eV.", "A label such as Ti1 counts that element's sites, in the structure's order.", "The formation energy is relative to ω-Ti (lower in r²SCAN than its usual form), bcc Mo and rhombohedral Sb.", "Our list of phases has no other structure of this formula, so none was compared."], "values": {"formation_energy_eV_per_atom": -0.307, "energy_above_hull_meV_per_atom": 105, "cohesive_energy_eV_per_atom": 4.62, "band_gap_eV": 0.0, "states_at_fermi_level_per_eV_per_atom": 0.82, "unenhanced_sommerfeld_coefficient_mJ_per_K2_per_mol_of_atoms": 1.92, "density_g_per_cm3": 6.37, "volume_Å3_per_atom": 18.16, "magnetic_order": "none", "formation_energy_with_spin_orbit_eV_per_atom": -0.306, "band_gap_with_spin_orbit_eV": 0.0, "states_at_fermi_level_with_spin_orbit_per_eV_per_atom": 0.82, "dimensions_of_bonding": 3, "is_polar": false, "nearest_neighbours_Å": {"Ti–Mo": 2.52, "Ti–Sb": 2.82}, "neighbours": {"Ti1": "4 Sb at 2.85 Å, 1 Mo at 2.93 Å and 8 Ti (4 at 3.10, 2 at 3.14 and 2 at 3.48 Å)", "Ti2": "2 Mo at 2.52 Å (87° apart), 2 Sb at 2.82 Å and 10 Ti at 3.10 to 3.48 Å", "Mo": "9 Ti (6 at 2.52 and 3 at 2.93 Å)", "Sb": "9 Ti (3 at 2.82 and 6 at 2.85 Å)"}, "shortest_distances_of_other_pairs_Å": {"Mo–Mo": 3.48, "Sb–Sb": 3.48}, "lowest_mixture_of_other_formulas": [{"formula": "Ti3Sb", "space_group": "Pm-3n", "share_of_atoms": 0.667, "formation_energy_eV_per_atom": -0.444, "structure_is_from": "the Materials Project"}, {"formula": "TiMo2", "space_group": "I4/mmm", "share_of_atoms": 0.167, "formation_energy_eV_per_atom": -0.147, "structure_is_from": "OQMD"}, {"formula": "Ti2Sb", "space_group": "Cmce", "share_of_atoms": 0.167, "formation_energy_eV_per_atom": -0.551, "structure_is_from": "our own calculations"}], "energy_above_that_mixture_meV_per_atom": 105}, "structure": {"cell": {"a": 7.361, "c": 3.483}, "sites": [["Ti", "3f", 0.3975, 0, 0], ["Ti", "3g", 0.7521, 0, 0.5], ["Mo", "1a", 0, 0, 0], ["Sb", "2d", "1/3", "2/3", 0.5]], "relaxed_in": "r²SCAN", "before_relaxation": {"source": "a calculated one from the Alexandria database", "space_group": "P-62m", "cell": {"a": 7.41, "c": 3.472}, "sites": [["Ti", "3f", 0.3947, 0, 0], ["Ti", "3g", 0.75, 0, 0.5], ["Mo", "1a", 0, 0, 0], ["Sb", "2d", "1/3", "2/3", 0.5]]}}, "notes_on_the_results": {"notes": ["No lower state came from starting with parallel or opposed spins."]}, "run_times": {"relaxation_and_ground_state": ["The learned potential PET-MAD, first guess at the structure, which DFT may not use (9 atoms): 12 s on 4 vCPUs (AMD EPYC).", "r²SCAN single point, 17 runs (9 atoms): from 12 s (297 k-points, light settings) to 90 s (297 k-points, spin-polarised, light settings) on 4 vCPUs (Intel Xeon), summing to 10 min.", "r²SCAN single point, 2 runs (18 atoms, spin-polarised, light settings): 38 s (198 k-points) and 82 s (162 k-points) on 16 vCPUs (Intel Xeon).", "r²SCAN relaxation (9 atoms, 275 k-points, 5 steps): 20 s on 4 vCPUs (Intel Xeon).", "r²SCAN single point with band energies (9 atoms, 297 k-points, bands at 140 k-points): 10 s on 16 vCPUs (AMD EPYC).", "r²SCAN single point with density of states (9 atoms, 144 k-points, 1,152-point k-mesh for the density of states): 28 s on 4 vCPUs (Intel Xeon).", "r²SCAN+SOC single point with density of states (9 atoms, 144 k-points, 1,152-point k-mesh for the density of states): 27 s on 16 vCPUs (AMD EPYC).", "Together these used 87 vCPU-minutes."]}}